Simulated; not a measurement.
{"formula": "CaNi2RhGa4", "space_group": "R-3m", "property": "optical response and colour of a metal", "method": {"name": "r²SCAN", "program": "dft", "known_error": "In our tests on 21 metals, its reflectance near 633 nm missed the measured one by 4 percentage points in the median, but by 19 to 28 in copper, TiN and AuAl₂, and in an earlier test by 38 in VN."}, "notes": ["The spectrum is that of independent particles, without local fields or spin–orbit coupling. The free electrons' damping isn't calculated, but taken as 0.1 eV. The transitions between bands are smeared by 0.1 eV, and their lifetimes, which would smooth peaks and dips, are left out.", "A reflectance is a flat surface's at normal incidence, and the colour is that of its mirror reflection in daylight. They and ε are means over polarisations. The film is free-standing and has that mean ε, and the sunlight is AM1.5G. The sphere is far smaller than the wavelength, and a value for a range is a mean over photon energy.", "The lowest plasmon is taken as the first energy at which ε₁ rises through zero with an ε₂ under 2, or under 5 if that zero is sharp. The strongest peak of energy loss can lie far higher. Over 8 eV ε₁ often grazes zero, so the plasmon can be many eV wide, and another zero could have counted. Its energy hasn't been tested against measurement."], "structure": {"cell": {"a": 4.056, "c": 27.459}, "sites": [["Ca", "3a", 0, 0, 0], ["Ni", "6c", 0, 0, 0.2265], ["Rh", "3b", 0, 0, 0.5], ["Ga", "6c", 0, 0, 0.1299], ["Ga", "6c", 0, 0, 0.4058]], "relaxed_in": "r²SCAN", "starting_structure": "a calculated one from the Alexandria database"}, "values": {"unscreened_plasma_energy_of_free_electrons_eV": 4.42, "least_unscreened_plasma_energy_over_polarisations_eV": 2.29, "polarisation_of_plasmon_and_onset": "across c", "lowest_plasmon_eV": 13.95, "interband_onset_eV": null, "reflectance_percent": {"450 nm": 43, "550 nm": 51, "633 nm": 56, "650 nm": 58}, "permittivity_at_633_nm": {"ε1": -4.6, "ε2": 14}, "interband_ε2": {"0.5 eV": 41, "0.75 eV": 42, "1 eV": 20, "1.25 eV": 25, "1.5 eV": 24, "2 eV": 13, "3 eV": 8.1, "5 eV": 8.7}, "plasmonic_quality_−ε1/ε2_at_633_nm": 0.33, "colour_CIELAB": {"L*": 77, "a*": 1, "b*": 8, "C*": 8}, "sunlight_absorbed_by_an_opaque_piece_percent": 43, "daylight_through_a_10_nm_film_percent": 35, "width_of_hyperbolic_range_eV": 0.0, "absorption_of_a_small_sphere_in_water_um2_per_um3": {"400 to 700 nm": 22, "700 to 1350 nm": 5.3}, "mean_interband_ε2_from_800_to_2500_nm": 30}, "ground_state": {"method": "r²SCAN", "program": "dft", "energy_above_hull_meV_per_atom": 80, "magnetic_order": "none"}, "notes_on_the_results": {"notes": ["The free electrons' plasma energy is 4.42 eV (5.2 across c and 2.3 along c). The plasmon is given for light polarised across c, where the crystal conducts best. That polarisation's ε₁ first rises through zero at 3.21 eV, but with an ε₂ of 7.3 that is too damped to count as a plasmon. The lowest zero that is sharp, or has little loss, is the plasmon at 13.95 eV.", "Up to 8 eV, the mean ε₂ of the transitions between bands has local peaks of 47 at 0.6 eV and 27 at 1.4 eV. For light polarised across c, the ε₂ of the transitions between bands is already over 1 at 0.3 eV, the lowest energy that is looked at, so no onset is given. A clear window, in which it stays under 1 just above the plasmon, is looked for only where the plasmon lies under 5 eV.", "At 633 nm, depending on the polarisation, it reflects 59% across c and 50% along c, a contrast of 9 points.", "The absorption of a small sphere of it in water has no strong, clear peak between 0.5 and 5 eV, but rises to 50 μm² per μm³ by 5 eV. The sphere's plasmon needs ε₁ near −3.5 and a small ε₂.", "From 2.22 eV to 3.21 eV, ε₁ is negative for one polarisation and positive for another, and that is the widest of several such stretches. But to count as hyperbolic it has to be larger in size than ε₂ in both, and no such range is 0.05 eV wide. Within that stretch it comes nearest at 2.52 eV, where ε is −4.8 + 10i across c and 3.4 + 7.2i along c."]}, "run_times": {"this_property": ["r²SCAN single point with independent-particle optics (8 atoms, 578 k-points, 289-point k-mesh for the optics, 119 bands, k·p interpolation between the k-points): 55 s on 4 vCPUs (AMD EPYC)."]}}